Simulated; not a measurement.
{"material": "amorphous Hf₇₇Ti₂₃ oxide", "nominal_atomic_percent": {"Hf": 25.67, "O": 66.67, "Ti": 7.67}, "how_its_cells_were_made": "The learned potential PET-MAD-S 1.6 cooled 6 melts of about 102 atoms (starting temperature 4100 to 4400 K) at 91 to 97 K/ps, with its pressure corrected to DFT's, to 45% of their starting temperature, and then to 300 K in a few ps. VASP, in r²SCAN+rVV10 without spin, then relaxed each glass's atoms and volume at 0 K. Springs kept the hot anions from pairing. So fast a quench leaves more disorder than a real glass has, and the composition may really crystallise or unmix.", "cell": "Number 1 of 6. One cell's values scatter about the glass's.", "atoms_in_the_cell": {"Hf": 26, "O": 68, "Ti": 8}, "structure": {"method": "A learned potential's quench, last relaxed in r²SCAN+rVV10 by our DFT code.", "cubic_cell_side_angstrom": 10.617, "positions_angstrom": {"Hf": [[5.49, 8.54, 7.78], [1.4, 6.85, 10.38], [0.88, 3.87, 8.16], [6.91, 10.28, 2.42], [6.69, 0.91, 6.12], [4.0, 3.51, 4.48], [9.47, 1.21, 3.61], [1.07, 3.62, 3.28], [1.46, 6.76, 3.21], [6.21, 5.72, 5.76], [1.54, 1.36, 6.17], [3.25, 6.48, 6.42], [4.97, 6.57, 2.63], [8.71, 2.79, 0.8], [1.08, 1.07, 0.87], [4.61, 9.29, 4.61], [8.2, 8.63, 9.55], [3.98, 8.99, 0.99], [9.64, 8.63, 1.94], [5.8, 0.57, 9.71], [8.74, 3.58, 5.87], [8.49, 8.49, 5.13], [10.53, 6.74, 7.47], [2.35, 9.64, 8.57], [6.96, 3.37, 8.78], [5.22, 5.98, 9.69]], "O": [[4.98, 2.58, 2.83], [4.89, 3.97, 8.77], [3.47, 8.3, 7.31], [2.4, 2.66, 1.7], [8.13, 2.1, 7.35], [6.69, 3.28, 0.48], [7.93, 3.65, 2.76], [5.47, 4.89, 3.86], [10.53, 5.36, 3.4], [8.95, 3.73, 9.37], [0.28, 0.3, 4.76], [10.14, 1.75, 10.34], [2.3, 2.36, 4.4], [8.81, 6.98, 8.44], [6.85, 5.82, 2.07], [4.89, 2.29, 5.83], [5.91, 0.18, 4.13], [9.45, 10.09, 8.84], [10.36, 2.9, 4.7], [7.68, 1.51, 9.82], [0.14, 2.01, 7.54], [1.25, 10.03, 6.86], [1.57, 0.27, 9.81], [0.7, 7.57, 1.48], [1.65, 5.2, 1.35], [4.97, 7.28, 0.67], [0.27, 8.44, 3.67], [5.1, 6.47, 7.63], [2.79, 9.97, 4.66], [9.19, 4.86, 1.06], [2.35, 3.22, 6.88], [7.07, 5.28, 9.65], [9.22, 7.34, 0.24], [10.14, 8.09, 6.09], [8.58, 9.84, 3.51], [10.52, 10.47, 1.86], [1.9, 3.32, 9.77], [1.74, 5.67, 7.38], [8.07, 10.13, 6.04], [10.01, 4.74, 6.91], [2.58, 8.46, 10.39], [8.55, 7.35, 3.24], [8.03, 1.26, 2.03], [4.43, 9.71, 9.35], [5.53, 8.63, 2.8], [4.29, 1.95, 10.48], [5.39, 0.07, 1.09], [0.93, 7.98, 8.68], [7.91, 9.35, 0.86], [1.94, 7.37, 5.15], [10.42, 2.45, 2.16], [3.09, 5.79, 9.89], [6.4, 7.69, 9.37], [4.7, 7.18, 4.84], [8.03, 5.21, 4.78], [5.31, 9.96, 6.35], [6.87, 9.94, 8.53], [6.96, 7.61, 6.1], [5.71, 1.7, 8.06], [7.95, 1.93, 4.81], [0.16, 5.53, 9.36], [3.18, 7.65, 2.48], [3.12, 0.99, 7.54], [2.6, 4.98, 3.82], [4.31, 4.76, 6.07], [4.56, 4.82, 1.25], [2.89, 0.08, 1.66], [7.04, 4.32, 6.94]], "Ti": [[4.07, 2.66, 7.52], [8.92, 5.61, 9.98], [1.14, 9.21, 5.15], [8.6, 5.5, 2.89], [4.02, 1.56, 1.54], [2.86, 4.25, 0.41], [9.35, 1.21, 8.72], [6.23, 3.95, 2.11]]}}, "density": {"method": "The volume that VASP's r²SCAN+rVV10 gave after the learned potential's quench.", "known_error": "It was 4% from the measured density (root mean square) in 45 oxide glasses and dense films.", "g_per_cm3": 8.48}, "thermal_conductivity": {"method": "Calculated by the harmonic theory of Allen and Feldman, in r²SCAN+rVV10 without spin, by our plane-wave PAW DFT code. That relaxed the cell's atoms again at its volume, to 0.003 eV/Å, and found its force constants by perturbation theory, at 500 eV and Γ. They were interpolated to 4×4×4 wavevectors, with the long-ranged forces of the Born charges. A mode's diffusivity sums its couplings to the others by the heat flux, and we gave that sum's delta function a Gaussian's standard deviation of 1.2 meV, which is four spacings of the lower half of the modes. The modes have Bose–Einstein statistics, and the structure is frozen at every temperature. Anharmonicity, the long free paths of sound waves, any electrons' heat and a film's interfaces are left out.", "known_error": "It usually reads low, and it failed its check on films. For about 55 bulk oxide glasses at room temperature, it gave a median 0.8 of the measured value, and 0.65 to 1.1 for eight in ten. About a quarter of those were measured as diffusivities, which we multiplied by our own heat capacities. For 19 oxide and nitride films the median was 0.8 too, but that range was 0.5 to 1.6, and it predicted the changes between one laboratory's films no better than assuming none. In–Zn and In–Ga–Zn oxides read 0.45 to 0.75, and no oxide of Hf or Zr could be checked. Other temperatures are nearly unchecked, and the cold values can be much lower still, as Si₃N₄'s was at 100 K.", "at_300_k_w_per_m_k": 0.885, "along_x_y_and_z_at_300_k_w_per_m_k": [0.887, 0.923, 0.844], "by_temperature_w_per_m_k": {"100 K": 0.41, "150 K": 0.579, "200 K": 0.713, "250 K": 0.812, "300 K": 0.885, "400 K": 0.976, "500 K": 1.03, "600 K": 1.06}}, "dielectric_response": {"method": "Perturbation theory in r²SCAN+rVV10 by our DFT code, on a shifted 2×2×2 mesh, with the ions' part from the harmonic modes at Γ. One soft mode can dominate that part in a cell.", "known_error": "These weren't themselves checked against measurements. In 356 oxide cells both constants were a median 2% above those of a method in VASP, whose static constant erred by about 25% against measured oxides. That one was 1.6 to 1.8 times too high for five of nine films with much La or Zr, and only 0.4 to 0.6 of the four highest measured constants, those of Nb₂O₅, SrTa₂O₆, LaLuO₃ and a bismuth borate.", "electronic_dielectric_constant": 4.77, "static_dielectric_constant": 24.7, "mean_born_charges_e": {"Hf": 5.16, "O": -2.56, "Ti": 4.99}}, "run_times": ["r²SCAN+rVV10 relaxation, perturbation theory with a field and Allen–Feldman sums in our DFT code (102 atoms): 838 s on 16 vCPUs (AMD EPYC)."]}